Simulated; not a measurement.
{"formula": "Y2Pt4AuGa3", "space_group": "P-4m2", "property": "orbital make-up of the electronic states", "method": {"name": "r²SCAN, with Löwdin's projections of the states", "program": "our DFT code", "known_error": "In our tests on 61 crystals, our DFT code and VASP agreed within 0.05 eV on a centre and 1 point on a share nine times in ten, but another choice of orbitals often changes a share by 10 to 60% of itself, and typically moves a centre by 0.1 eV, or by 0.3 for an early metal's d and 0.7 for a metal's p."}, "notes": ["Our DFT code projects the states on free atoms' orbitals, made orthogonal by Löwdin's method, and our own script averages over energy, so counts and shares are approximate.", "A shell's centre is the mean energy of the middle 80% of its filled states, over all its element's atoms, and its marks are the means around their 10% and 90% points. Its count includes its share of the bonds, so a formally empty shell has one too.", "Energies are from the Fermi level, and states are counted down to −12 eV, or −17 for Y 4d, Ga 4s and Ga 4p. A shell may have gaps between its marks, so its centre is a mean and needn't be a level. Weight in a distant band can pull a mark far out, and the centre too.", "Densities of states are of both spins, and are converged to about 5%, except beside narrow peaks and in dips. Those at the Fermi level are averaged over about 0.1 eV, so beside a steep edge they take in its tail.", "The rest of the states lies in shells that aren't named, such as most elements' outer s, or in no orbital, as between the atoms. Most metals' empty p shells aren't projected on, so their neighbours' counts and shares take in part of that weight.", "The d shell of Y is wide enough to take in part of the neighbours' states, so its weight in the filled states and at the Fermi level can be too high.", "These states are calculated without spin–orbit coupling, which would split Au 5d and Pt 5d."], "structure": {"cell": {"a": 4.013, "c": 11.571}, "sites": [["Y", "2g", 0, 0.5, 0.2557], ["Pt", "1a", 0, 0, 0], ["Pt", "1b", 0.5, 0.5, 0], ["Pt", "2g", 0, 0.5, 0.6618], ["Au", "1c", 0.5, 0.5, 0.5], ["Ga", "1d", 0, 0, 0.5], ["Ga", "2g", 0, 0.5, 0.8711]], "relaxed_in": "r²SCAN", "starting_structure": "a calculated one from the Alexandria database"}, "values": {"filled_shells": {"Y 4d": {"electrons_per_atom": 1.9, "centre_eV": -2.98, "lower_mark_eV": -6.8, "upper_mark_eV": -0.4}, "Pt 5d": {"electrons_per_atom": 9.0, "centre_eV": -3.66, "lower_mark_eV": -5.6, "upper_mark_eV": -2.0}, "Au 5d": {"electrons_per_atom": 9.6, "centre_eV": -4.85, "lower_mark_eV": -6.0, "upper_mark_eV": -2.5}, "Ga 4s": {"electrons_per_atom": 1.2, "centre_eV": -7.09, "lower_mark_eV": -9.3, "upper_mark_eV": -1.5}, "Ga 4p": {"electrons_per_atom": 2.3, "centre_eV": -3.73, "lower_mark_eV": -6.6, "upper_mark_eV": -0.6}}, "states_at_the_fermi_level_per_eV_per_atom": 0.39, "mean_states_per_eV_per_atom_in_ranges_from_the_fermi_level": {"−1.5 to 0 eV": 0.37, "−0.3 to 0 eV": 0.37, "0 to 0.3 eV": 0.39, "0 to 1.5 eV": 0.46}, "shares_at_the_fermi_level_percent": {"Y 4d": 30, "Ga 4p": 28, "Pt 5d": 19, "Ga 4s": 5, "Au 5d": 2, "the rest": 17}, "states_at_the_fermi_level_per_eV_per_atom_of_its_element": {"Y 4d": 0.57, "Pt 5d": 0.18, "Au 5d": 0.094, "Ga 4s": 0.059, "Ga 4p": 0.36}}, "ground_state": {"method": "r²SCAN", "program": "our DFT code", "energy_above_hull_meV_per_atom": 63, "magnetic_order": "none"}, "notes_on_the_results": {"notes": ["Within 1.5 eV of the Fermi level the density of states, per eV and atom and averaged over about 0.1 eV, is highest (0.65) at +0.90 eV. Within 1.5 eV of the Fermi level it is lowest (0.26) at −1.15 eV."]}, "run_times": {"this_property": ["Our DFT code, r²SCAN single point with density of states (10 atoms, 243 k-points, 1,536-point k-mesh for the density of states): 59 s on 16 vCPUs (Intel Xeon)."]}}